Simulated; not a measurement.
{"formula": "C16H12FeO2Se", "space_group": "P-1", "property": "Mössbauer parameters", "of": {"nucleus": "57Fe"}, "method": {"name": "r²SCAN+rVV10", "program": "dft", "known_error": "In our tests its isomer shifts missed 37 measured ones by 0.07 mm/s on average, and its splittings were typically a quarter off, but far more in FeSi, FeP and FeSe and where d orbitals are nearly degenerate."}, "notes": ["The parameters are for atoms at rest. Velocities are for the γ ray of 14.41 keV. The splitting has the sign of eQVzz, for the excited level's tabulated quadrupole moment Q of +160 mb (Stone, IAEA, INDC(NDS)-0833, 2021).", "The isomer shift is against α-iron, at room temperature, from the density at the nucleus by a straight line that is fitted to the measured shifts of 37 sites."], "caution": "The crystal's structure or ground state is in some doubt; see the notes after the results.", "values": {"sites": {"Fe": {"isomer_shift_mm_per_s": -0.01, "quadrupole_splitting_mm_per_s": 1.5, "Vzz_1e21_V_per_m2": 8.76, "asymmetry": 0.42, "Vzz_axis": "at 54° to its shortest bond (to C)"}}}, "structure": {"cell": {"a": 6.418, "b": 8.739, "c": 12.94, "alpha": 105.72, "beta": 96.29, "gamma": 96.79}, "sites": [["Fe", "2i", 0.1962, 0.1492, 0.3442], ["H", "2i", 0.0144, 0.3585, 0.509], ["H", "2i", 0.0735, 0.1597, 0.0433], ["H", "2i", 0.0686, 0.2702, 0.948], ["H", "2i", 0.087, 0.4505, 0.3291], ["H", "2i", 0.1192, 0.6508, 0.8467], ["H", "2i", 0.188, 0.5315, 0.0957], ["H", "2i", 0.2229, 0.113, 0.9358], ["H", "2i", 0.3495, 0.2369, 0.5723], ["H", "2i", 0.3682, 0.7529, 0.5659], ["H", "2i", 0.4265, 0.8428, 0.957], ["H", "2i", 0.4677, 0.3789, 0.2836], ["H", "2i", 0.5072, 0.2764, 0.7918], ["C", "2i", 0.0278, 0.7622, 0.3129], ["C", "2i", 0.0748, 0.9123, 0.6988], ["C", "2i", 0.1158, 0.3379, 0.7458], ["C", "2i", 0.1547, 0.3499, 0.4702], ["C", "2i", 0.1711, 0.2122, 0.9934], ["C", "2i", 0.1919, 0.3959, 0.3745], ["C", "2i", 0.2643, 0.0431, 0.2211], ["C", "2i", 0.2717, 0.6112, 0.8582], ["C", "2i", 0.2906, 0.4495, 0.8103], ["C", "2i", 0.3331, 0.286, 0.5043], ["C", "2i", 0.3391, 0.4902, 0.109], ["C", "2i", 0.3574, 0.3293, 0.0617], ["C", "2i", 0.3947, 0.3604, 0.3514], ["C", "2i", 0.4451, 0.7191, 0.9203], ["C", "2i", 0.4816, 0.2906, 0.4307], ["C", "2i", 0.4895, 0.4007, 0.8278], ["O", "2i", 0.2541, 0.9495, 0.7278], ["O", "2i", 0.3057, 0.9701, 0.1399], ["Se", "2i", 0.233, 0.9138, 0.4038]], "relaxed_in": "r²SCAN+rVV10", "starting_structure": "a measured one from the Crystallography Open Database"}, "ground_state": {"method": "r²SCAN+rVV10", "program": "dft", "energy_above_hull_meV_per_atom": 271, "magnetic_order": "none"}, "notes_on_the_results": {"notes": ["By Löwdin's projections, Fe's d orbitals hold 6.86 electrons, and dxy + dx²−y² − (dxz + dyz)/2 − dz² is +0.35, with z along the axis of Vzz. These counts move charge from anions to cations, so they compare only between sites with like neighbours, and to about 0.03 electron. A positive imbalance makes Vzz more positive, but uneven p orbitals, which aren't counted, often outweigh it.", "The remaining notes are on the crystal's structure and ground state.", "Its volume ends 8% smaller than in the measured structure from which it began. The calculation leaves out thermal and zero-point expansion.", "In our tests on crystals of molecules, so narrow a gap in r²SCAN+rVV10 was typically 40 to 50% narrower than HSE06's."]}, "run_times": {"this_property": ["r²SCAN+rVV10 single point with electric field gradients (64 atoms, 72 k-points): 36 s on 16 vCPUs (AMD EPYC).", "r²SCAN+rVV10 single point (64 atoms, 72 k-points): 74 s on 16 vCPUs (Intel Xeon).", "Together these used 29 vCPU-minutes."]}}